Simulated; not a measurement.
{"material": "bilayer LiTa₂S₄", "family": "van der Waals bilayers", "design": {"layer": "LiTa2S4"}, "joint": "bilayer LiTa₂S₄", "method": "Two layers in vacuum, at 0 K, with their atoms and lattice relaxed in r²SCAN+rVV10 (PAW, 500 eV, and 700 eV for the lattice). They are also pressed up to 1.2 Å closer and relaxed again, and the lower minimum is kept. Stiffnesses are those between the layers' centres of mass, with each plane of atoms free to move as a whole, and that for shear is the mean of two directions. The parted layers keep the joint's lattice. Where a crystal has two unlike gaps that alternate, only one is calculated. Band gaps are found on a k-mesh, where any spin–orbit shift is r²SCAN's, and any shift to HSE06 is interpolated from a mesh that may be coarser. Energies and forces have no spin–orbit coupling or dipole correction. No other stacking, magnetic order or charge-density wave is sought.", "check_against_measurements": {"summary": "Against the shear modes of few-layer graphene, hBN and 18 stacks of chalcogenides, measured by Raman scattering or pump and probe, the mean shear stiffness was 38% off in a change between two of them, and it met the check's bar only without Bi₂Te₃ (Zhao et al., 2014), which had been set aside beforehand. It was too low in every case, and by 26 to 62% in the tellurides, among them MnBi₂Te₄ (Bartram et al., 2022), the only magnet or ternary, and one crystal's softer direction was threefold off (Froehlicher et al., 2017). Against breathing modes the normal stiffness was too low in 17 of 20 crystals, and most of its error is from Bi₂Te₃ and MnBi₂Te₄, whose measurements others contradict. The gap was 0.15 Å wider on average than 26 bulk crystals' (Crystallography Open Database), or 0.08 Å without the four whose outermost atoms are pnictogens. The work of separation missed its bar, and at 0.19 J/m² off in a change did no better than predicting none.", "properties": {"shear stiffness": {"bar": "met", "least_change_taken_as_resolved": "40%"}, "normal stiffness": {"bar": "missed, with an error in a change of 76% on all 20 crystals, against a bar of 28%, and 104% for predicting no change", "least_change_taken_as_resolved": "80%"}, "gap between the layers": {"bar": "missed, with an error in a change of 0.33 Å, against a bar of 0.15, and 0.64 for predicting no change", "least_change_taken_as_resolved": "0.35 Å"}}, "failed": {"work of separation": "an error in a change of 0.19 J/m², against a bar of 0.10 and 0.19 for predicting no change"}}, "start": "The layers began as they lie in a library's structure of the crystal, which a learned potential had relaxed. The library doesn't list that structure as measured. Their gap began at 3.32 Å. Once relaxed, they were pressed 1.2 Å closer and relaxed again, which led to the same energy, within 0.002 J/m².", "spins": "The calculation has no spin polarisation.", "k_mesh": [19, 19], "values": {"normal_stiffness_GPa_per_nm": 68.5, "breathing_mode_per_cm": 21.0, "breathing_mode_share_of_rigid_motion": 0.97, "shear_stiffness_GPa_per_nm": 20.2, "shear_modes_per_cm": [11.4, 11.4], "gap_between_outermost_nuclei_angstrom": 2.947, "nearest_atoms": "S–S", "nearest_distance_angstrom": 3.52, "work_of_separation_J_per_m2": 0.407, "rigid_pull_angstrom_and_J_per_m2": [[-0.3655, 0.0812], [-0.1855, 0.0174], [-0.0055, 0.0], [0.1745, 0.0106], [0.3545, 0.0367], [0.5345, 0.0697], [0.7145, 0.1047], [0.8945, 0.1384], [1.0745, 0.1695]], "one_layer_as_it_lies_in_the_joint": {"method": "r²SCAN+rVV10 without spin–orbit coupling", "band_gap_eV": 0}, "bilayer": {"method": "r²SCAN+rVV10 without spin–orbit coupling", "band_gap_eV": 0}}, "structure_before_relaxing": {"lattice_angstrom": [[3.3597, 0.0, 0.0], [-1.6798, 2.9096, 0.0], [0.0, 0.0, 37.8]], "symbols": ["Li", "S", "S", "Ta", "Ta", "S", "S", "Li", "S", "S", "Ta", "Ta", "S", "S"], "positions_angstrom": [[0.0, 0.0, 12.453], [0.0, 1.94, 10.783], [1.68, 0.97, 14.123], [0.0, 0.0, 9.191], [0.0, 0.0, 15.716], [0.0, 1.94, 7.664], [1.68, 0.97, 17.242], [0.0, 0.0, 25.347], [0.0, 1.94, 23.677], [1.68, 0.97, 27.017], [0.0, 0.0, 22.084], [0.0, 0.0, 28.609], [0.0, 1.94, 20.558], [1.68, 0.97, 30.136]], "layer": [0, 0, 0, 0, 0, 0, 0, 1, 1, 1, 1, 1, 1, 1]}, "structure": {"lattice_angstrom": [[3.3392, 0.0, 0.0], [-1.6696, 2.8918, 0.0], [0.0, 0.0, 37.8]], "symbols": ["Li", "S", "S", "Ta", "Ta", "S", "S", "Li", "S", "S", "Ta", "Ta", "S", "S"], "positions_angstrom": [[0.0, 0.0, 12.679], [0.0, 1.928, 11.033], [1.67, 0.964, 14.324], [0.0, 0.0, 9.447], [0.0, 0.0, 15.912], [0.0, 1.928, 7.928], [1.67, 0.964, 17.429], [0.0, 0.0, 25.126], [0.0, 1.928, 23.482], [1.67, 0.964, 26.773], [0.0, 0.0, 21.893], [0.0, 0.0, 28.359], [0.0, 1.928, 20.376], [1.67, 0.964, 29.878]], "layer": [0, 0, 0, 0, 0, 0, 0, 1, 1, 1, 1, 1, 1, 1]}, "run_times": ["r²SCAN+rVV10 relaxation of the lattice in the DFT code, 2 runs (14 atoms): 51 to 85 s each on 16 vCPUs (AMD EPYC).", "r²SCAN+rVV10 relaxation, 3 runs (7 to 14 atoms): 14 to 46 s each on 16 vCPUs (AMD EPYC, Intel Xeon).", "r²SCAN+rVV10 single points, 9 runs (14 atoms): 49 to 604 s each on 16 vCPUs (AMD EPYC, Intel Xeon).", "r²SCAN+rVV10 band edges, 2 runs (7 to 14 atoms): 5 to 8 s each on 16 vCPUs (AMD EPYC)."]}